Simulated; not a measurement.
{"formula": "Cs3Sb2I9", "space_group": "P-3m1", "property": "phonon spectrum", "method": {"name": "harmonic phonons by finite displacements in r²SCAN+rVV10", "program": "Our DFT code for the forces and phonopy 4.13 for the interpolation, with our own scripts for the force constants and sums", "known_error": "In our tests of r²SCAN, 11 of 136 crystals with a measured structure had an imaginary mode, and in 7 crystals whose lowest mode was at 20i to 73i cm⁻¹, VASP's lay within 9 cm⁻¹ of it."}, "notes": ["The force constants are from frozen waves at 4 distinct wavevectors, on a superlattice that is at least 16 Å across.", "The LO–TO splitting is from Born charges and ε∞ found by perturbation theory in our DFT code with r²SCAN.", "The zone's boundary is listed only where a wave doubles the cell.", "The dispersion's lines are in the reciprocal axes of the conventional cell, and run from Γ up to the wave that doubles the primitive cell. A point with * is interpolated, which is least sure for the lowest branches, and can make a real mode imaginary. At ζ = 0 the longitudinal modes have their shift for that direction.", "A negative frequency is an imaginary one.", "The values leave out spin–orbit coupling.", "The remaining notes are on the crystal's structure and ground state.", "The gap of a halide in r²SCAN+rVV10 is typically 25 to 35% too narrow, by our tests.", "With spin–orbit coupling a gap in r²SCAN+rVV10 is usually too narrow, so it needn't be nearer the real one than the gap without."], "caution": "Some of these results are doubtful; see the notes after them.", "structure": {"cell": {"a": 8.39, "c": 10.364}, "sites": [["Cs", "1a", 0, 0, 0], ["Cs", "2d", "1/3", "2/3", 0.3294], ["Sb", "2d", "1/3", "2/3", 0.8105], ["I", "3e", 0.5, 0, 0], ["I", "6i", 0.1656, 0.8344, 0.6614]], "relaxed_in": "r²SCAN+rVV10", "starting_structure": "a measured one from the Crystallography Open Database"}, "values": {"has_imaginary_modes": true, "most_imaginary_frequency_cm-1": -9, "most_imaginary_at": "A", "highest_frequency_cm-1": 170, "optical_frequencies_at_gamma_cm-1": [16, 16, 16, 21, 21, 26, 31, 34, 34, 34, 34, 35, 36, 37, 37, 41, 42, 42, 55, 57, 57, 57, 57, 58, 62, 62, 64, 71, 71, 87, 105, 105, 122, 137, 137, 138, 149, 149, 168], "frequencies_at_zone_boundary_cm-1": {"A": [-9, -9, -6, 14, 14, 23, 23, 27, 33, 34, 34, 36, 36, 36, 36, 37, 38, 39, 39, 44, 44, 48, 50, 50, 56, 56, 61, 61, 61, 66, 76, 76, 83, 102, 102, 128, 128, 128, 156, 156, 166, 167], "M": [-6, 19, 24, 24, 26, 31, 32, 34, 34, 34, 34, 34, 35, 36, 37, 41, 41, 42, 43, 44, 45, 48, 48, 49, 50, 56, 57, 60, 60, 64, 75, 77, 80, 102, 113, 117, 128, 134, 138, 153, 159, 166], "L": [15, 22, 24, 24, 25, 28, 30, 31, 32, 32, 32, 34, 35, 35, 36, 37, 43, 43, 44, 45, 46, 47, 52, 54, 55, 56, 59, 59, 60, 61, 71, 76, 82, 105, 109, 117, 134, 135, 136, 148, 154, 167]}, "dispersion_cm-1": {"(ζ, 0, 0)": {"ζ = 0": [0, 0, 0, 16, 16, 16, 21, 21, 26, 31, 34, 34, 34, 34, 35, 36, 37, 40, 41, 42, 42, 55, 57, 57, 57, 58, 58, 62, 62, 64, 71, 71, 87, 105, 114, 122, 137, 137, 149, 149, 166, 168], "ζ = 1/4*": [8, 15, 15, 21, 22, 26, 27, 28, 31, 32, 33, 34, 35, 35, 35, 37, 38, 41, 42, 43, 43, 52, 53, 53, 57, 57, 60, 60, 62, 65, 70, 70, 81, 104, 114, 119, 133, 135, 149, 151, 160, 167], "ζ = 1/2": [-6, 19, 24, 24, 26, 31, 32, 34, 34, 34, 34, 34, 35, 36, 37, 41, 41, 42, 43, 44, 45, 48, 48, 49, 50, 56, 57, 60, 60, 64, 75, 77, 80, 102, 113, 117, 128, 134, 138, 153, 159, 166]}, "(ζ, ζ, 0)": {"ζ = 0": [0, 0, 0, 16, 16, 16, 21, 21, 26, 31, 34, 34, 34, 34, 35, 36, 37, 40, 41, 42, 42, 55, 57, 57, 57, 58, 58, 62, 62, 64, 71, 71, 87, 105, 114, 122, 137, 137, 149, 149, 166, 168], "ζ = 1/3*": [18, 18, 19, 29, 29, 30, 31, 32, 32, 35, 37, 37, 37, 37, 38, 41, 41, 42, 43, 44, 44, 44, 47, 47, 56, 56, 59, 60, 63, 63, 73, 73, 74, 99, 116, 116, 137, 137, 139, 148, 148, 167], "ζ = 1/2": [-6, 19, 24, 24, 26, 31, 32, 34, 34, 34, 34, 34, 35, 36, 37, 41, 41, 42, 43, 44, 45, 48, 48, 49, 50, 56, 57, 60, 60, 64, 75, 77, 80, 102, 113, 117, 128, 134, 138, 153, 159, 166]}, "(0, 0, ζ)": {"ζ = 0": [0, 0, 0, 16, 16, 16, 21, 21, 26, 31, 34, 34, 34, 34, 35, 37, 37, 41, 42, 42, 43, 55, 57, 57, 57, 57, 60, 62, 62, 64, 71, 71, 87, 105, 105, 127, 137, 137, 149, 149, 165, 168], "ζ = 1/4*": [6, 6, 9, 10, 10, 18, 23, 23, 31, 31, 34, 34, 34, 36, 36, 37, 37, 40, 43, 43, 43, 51, 53, 53, 58, 58, 61, 61, 61, 65, 74, 74, 85, 104, 104, 127, 131, 131, 153, 153, 166, 167], "ζ = 1/2": [-9, -9, -6, 14, 14, 23, 23, 27, 33, 34, 34, 36, 36, 36, 36, 37, 38, 39, 39, 44, 44, 48, 50, 50, 56, 56, 61, 61, 61, 66, 76, 76, 83, 102, 102, 128, 128, 128, 156, 156, 166, 167]}}, "density_of_states": {"bin_width_cm-1": 10, "percent_of_modes": [1, 5, 10, 25, 13, 12, 7, 5, 1, 0, 3, 3, 1, 6, 2, 4, 3], "percent_imaginary": 0.3}, "mean_frequency_cm-1": null, "zero_point_energy_meV_per_atom": null, "vibrational_entropy_J_per_K_mol_atoms": null, "isochoric_heat_capacity_J_per_K_mol_atoms": null}, "measured": ["Measured: highest zone-centre phonon 166.3 cm⁻¹ (layered polymorph, powder, 300 K, Raman spectroscopy)."], "ground_state": {"method": "r²SCAN+rVV10", "program": "our DFT code", "energy_above_hull_meV_per_atom": 0, "magnetic_order": "none"}, "notes_on_the_results": {"notes": ["There are imaginary modes at 2 of the 4 wavevectors that were calculated. The lowest calculated mode is 9i cm⁻¹ at A. It has 99% of its kinetic energy on I. I moves furthest. So the crystal would probably distort at 0 K, unless zero-point motion prevents it. Heat can make such a structure stable, which harmonic phonons can't show.", "The optical frequencies at Γ are without the shift of the longitudinal modes, which takes none above the highest.", "The sums over the modes don't count as values, since they need every mode to be real. With every imaginary mode, which is 0.3% of all, taken as a real one of the same size, the sums over the zone give a mean frequency of 62 cm⁻¹, a zero-point energy of 11.6 meV per atom, and at 298 K an entropy of 60.3 and a heat capacity of 24.7 J/(K·mol of atoms). The lowest gap in the spectrum runs from 87 to 99 cm⁻¹."]}, "run_times": {"this_property": ["Our DFT code, r²SCAN+rVV10 single point (14 atoms, 4×4×4 k-mesh): 28 s on 4 vCPUs (AMD EPYC).", "Our DFT code, r²SCAN+rVV10 single point, 47 runs: from 18 s (14 atoms, 4×4×4 k-mesh) to 52 s (28 atoms, 32 k-points) on 16 vCPUs (AMD EPYC), summing to 30 min.", "Our DFT code, r²SCAN DFPT permittivity and Born charges with their ground state (14 atoms, 36 k-points, further k-points of its own for the field's response): 6.6 min on 16 vCPUs (Intel Xeon).", "phonopy, phonon spectrum and thermal properties from given force constants (14 atoms): 2 s on 4 vCPUs (AMD EPYC).", "phonopy, phonon density of states from given force constants (14 atoms): 2 s on 4 vCPUs (AMD EPYC).", "phonopy, phonon dispersion from given force constants (14 atoms): 2 s on 4 vCPUs (AMD EPYC).", "Together these used 9.7 vCPU-hours."]}}